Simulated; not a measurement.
{"formula": "C21H28N2O6", "space_group": "P1", "property": "orbital make-up of the electronic states", "method": {"name": "r²SCAN+rVV10, with Löwdin's projections of the states", "program": "our DFT code", "known_error": "In our tests on 61 crystals, our DFT code and VASP agreed within 0.05 eV on a centre and 1 point on a share nine times in ten, but another choice of orbitals often changes a share by 10 to 60% of itself, and typically moves a centre by 0.1 eV, or by 0.3 for an early metal's d and 0.7 for a metal's p."}, "notes": ["Our DFT code projects the states on free atoms' orbitals, made orthogonal by Löwdin's method, and our own script averages over energy, so counts and shares are approximate.", "A shell's centre is the mean energy of the middle 80% of its filled states, over all its element's atoms, and its marks are the means around their 10% and 90% points. Its count includes its share of the bonds, so a formally empty shell has one too.", "What a shell has below the lowest energy that is counted, as in the 2s bands of N, O and F, is left out, so its count can be short.", "Energies are from the valence-band top, and states are counted down to −12 eV. A shell may have gaps between its marks, so its centre is a mean and needn't be a level. Weight in a distant band can pull a mark far out, and the centre too.", "The shares of the highest filled and the lowest empty state are means over any states that are degenerate with them. Those within 0.3 eV can differ, since a flatter band nearby can outweigh that state.", "The rest of the states lies in shells that aren't named, such as most elements' outer s, or in no orbital, as between the atoms.", "The remaining notes are on the crystal's structure and ground state.", "In a crystal of molecules, the gap in r²SCAN+rVV10 was typically 35 to 45% narrower than by G₀W₀ in our tests."], "structure": {"cell": {"a": 4.659, "b": 9.206, "c": 12.488, "alpha": 70.47, "beta": 79.58, "gamma": 74.14}, "sites": [["C", "1a", 0, 0, 0], ["C", "1a", 0.013, 0.5875, 0.7993], ["C", "1a", 0.0076, 0.0421, 0.2799], ["C", "1a", 0.1101, 0.8121, 0.8493], ["C", "1a", 0.1246, 0.9867, 0.8028], ["C", "1a", 0.215, 0.0364, 0.8943], ["C", "1a", 0.2854, 0.4094, 0.4813], ["C", "1a", 0.3161, 0.5638, 0.4273], ["C", "1a", 0.4141, 0.4181, 0.1478], ["C", "1a", 0.453, 0.6321, 0.4814], ["C", "1a", 0.5135, 0.3899, 0.6346], ["C", "1a", 0.5601, 0.5439, 0.5874], ["C", "1a", 0.647, 0.4339, 0.054], ["C", "1a", 0.7075, 0.6112, 0.6464], ["C", "1a", 0.7973, 0.7882, 0.1482], ["C", "1a", 0.8126, 0.0145, 0.3932], ["C", "1a", 0.8505, 0.5271, 0.7403], ["C", "1a", 0.8944, 1.0019, 0.1902], ["C", "1a", 0.9284, 0.0623, 0.4798], ["C", "1a", 0.9976, 0.7622, 0.7643], ["C", "1a", 1.0033, 0.8241, 0.0386], ["H", "1a", 0.0236, 0.1659, 0.2469], ["H", "1a", 0.1339, 0.7944, 0.6825], ["H", "1a", 0.1576, -0.004, 0.4965], ["H", "1a", 0.1814, 0.3526, 0.4404], ["H", "1a", 0.2366, 0.9701, 0.2915], ["H", "1a", 0.2333, 0.7557, 0.0556], ["H", "1a", 0.2173, 0.2473, 0.9054], ["H", "1a", 0.2309, 0.6289, 0.3453], ["H", "1a", 0.3349, 0.7393, 0.8699], ["H", "1a", 0.3285, 0.1194, 0.6673], ["H", "1a", 0.4414, 0.9661, 0.9147], ["H", "1a", 0.4816, 0.7522, 0.4415], ["H", "1a", 0.5488, 0.4556, 0.9753], ["H", "1a", 0.5792, 0.3179, 0.7185], ["H", "1a", 0.5651, 0.8515, 0.1324], ["H", "1a", 0.5822, 0.0821, 0.379], ["H", "1a", 0.7451, 0.5327, 0.0454], ["H", "1a", 0.7, 0.7372, 0.6094], ["H", "1a", 0.6636, 0.0696, 0.1721], ["H", "1a", 0.7885, 0.0427, 0.5609], ["H", "1a", 0.826, 0.3264, 0.0674], ["H", "1a", 0.7689, 0.8309, 0.7482], ["H", "1a", 0.7705, 0.069, 0.9814], ["H", "1a", 0.811, 0.6615, 0.1863], ["H", "1a", 0.8064, 0.8892, 0.4262], ["H", "1a", 0.8694, 0.4006, 0.7751], ["H", "1a", 0.9299, 0.188, 0.4478], ["H", "1a", 0.8989, 0.0583, 0.7813], ["O", "1a", 0.0877, 0.0404, 0.0879], ["O", "1a", 0.1634, 0.4941, 0.8765], ["O", "1a", 0.2132, 0.1989, 0.8479], ["O", "1a", 0.3323, 0.0057, 0.7046], ["O", "1a", 0.9077, 0.786, 0.9519], ["O", "1a", 0.8976, 0.8389, 0.2287], ["N", "1a", 0.2234, 0.4066, 0.2214], ["N", "1a", 0.3787, 0.324, 0.584]], "relaxed_in": "r²SCAN+rVV10", "starting_structure": "a measured one from the Crystallography Open Database"}, "values": {"filled_shells": {"C 2p": {"electrons_per_atom": 2.7, "centre_eV": -4.93, "lower_mark_eV": -9.0, "upper_mark_eV": -1.6}, "H 1s": {"electrons_per_atom": 0.7, "centre_eV": -5.12, "lower_mark_eV": -9.5, "upper_mark_eV": -1.9}, "O 2p": {"electrons_per_atom": 4.6, "centre_eV": -3.59, "lower_mark_eV": -8.2, "upper_mark_eV": -0.5}, "N 2p": {"electrons_per_atom": 3.5, "centre_eV": -3.13, "lower_mark_eV": -7.2, "upper_mark_eV": -1.0}}, "shares_within_0.3_eV_of_the_valence_band_top_percent": {"C 2p": 47, "O 2p": 45, "H 1s": 4, "N 2p": 2, "the rest": 3}, "shares_within_0.3_eV_of_the_conduction_band_bottom_percent": {"C 2p": 80, "O 2p": 15, "H 1s": 2, "N 2p": 1, "the rest": 3}, "shares_of_the_highest_filled_state_percent": {"C 2p": 90, "O 2p": 8, "N 2p": 1, "the rest": 1}, "shares_of_the_lowest_empty_state_percent": {"C 2p": 80, "O 2p": 14, "H 1s": 2, "N 2p": 1, "the rest": 3}}, "ground_state": {"method": "r²SCAN+rVV10", "program": "our DFT code", "energy_above_hull_meV_per_atom": 205, "magnetic_order": "none"}, "notes_on_the_results": {"notes": ["The remaining notes are on the crystal's structure and ground state.", "Its volume ends 7% smaller than in the measured structure from which it began. The calculation leaves out thermal and zero-point expansion."]}, "run_times": {"this_property": ["Our DFT code, r²SCAN+rVV10 single point with density of states (57 atoms, 54 k-points, 455-point k-mesh for the density of states): 4.7 min on 16 vCPUs (AMD EPYC)."]}}